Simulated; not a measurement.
{"formula": "V2Pt9Ga", "space_group": "P4/mmm", "property": "magnetocrystalline anisotropy and orbital moments", "method": {"name": "r²SCAN with spin–orbit coupling, in the projected form, by second variation, summed by tetrahedra", "program": "dft", "known_error": "On 20 ferromagnetic metals in our tests, given their measured structures and orders, it had the measured easy direction for 16 and the anisotropy constant within a factor of two for 10, but another order can reverse its sign. r²SCAN has no unique form for spins that can tilt. On 60 random magnets with small cells, in the DFT code but with smearing, older PAW data and coarser k-meshes, the spin–orbit part in its multicollinear form, which we trust less, differed from the projected form's by a median of 21%, and had the other sign for 6. In the projected form, second variation came within 10% of self-consistent runs for 56 of the 58 of those that had both."}, "notes": ["With so heavy an element, second variation can be a third off a self-consistent result.", "The anisotropy is for 0 K, and includes the dipolar energy. We haven't tested the orbital moments against measurements.", "An element's sites are numbered as they come in the structure.", "The remaining notes are on the crystal's structure and ground state.", "r²SCAN can give a metal moments that are too large, or that the real one lacks, and can choose the wrong order."], "structure": {"cell": {"a": 3.891, "c": 11.765}, "sites": [["V", "2g", 0, 0, 0.3301], ["Pt", "1c", 0.5, 0.5, 0], ["Pt", "2e", 0, 0.5, 0.5], ["Pt", "2h", 0.5, 0.5, 0.3347], ["Pt", "4i", 0, 0.5, 0.1706], ["Ga", "1a", 0, 0, 0]], "relaxed_in": "r²SCAN", "starting_structure": "a calculated one from the Alexandria database"}, "values": {"anisotropy_constant_MJ_per_m3": 2.13, "anisotropy_energy_meV_per_magnetic_atom": 1.2, "easy_axis": "c", "direction_is_clear_of_the_k_point_error": true, "orbital_moments_μB": {"spins along c": {"V": 0.038, "Pt1": 0.02, "Pt3": 0.051, "Pt4": 0.019}, "spins along a": {"V": 0.041, "Pt1": 0.02, "Pt3": 0.039, "Pt4": 0.017}}}, "ground_state": {"method": "r²SCAN", "program": "dft", "energy_above_hull_meV_per_atom": 2, "magnetic_order": "antiferromagnetic"}, "notes_on_the_results": {"notes": ["In the calculated order, spins are parallel out to 3.89 Å, and opposed in all of the V–V pairs at 4.00 Å and in none at 5.50 Å. The real crystal's pattern can be another.", "Spin–orbit coupling is added to the collinear state by second variation. In r²SCAN the spin moments within atomic spheres are V ±1.43, Pt1 ±0.04, Pt3 ±0.05, Pt4 ±0.03 μB.", "The easy axis is c. Spins at right angles to it, along a, cost 1.19 meV per magnetic atom more, so K = 2.13 MJ/m³, to within about 0.02 from the k-points and how they are summed.", "In meV per magnetic atom, the energy along a less that along c is made of +1.20 from spin–orbit coupling in second variation with smearing, +0.00 from removing the smearing and −0.01 from the dipolar fields between the atoms (without a sample's shape). Half the change in each element's spin–orbit energy is V −0.03, Pt +1.13, Ga +0.00. That splits what two elements cause together equally between them, and would add up to the first part if second order were exact.", "Orbital moments are means over a site's atoms, projected on orthogonalised (Löwdin) atomic orbitals, in second variation, and positive where parallel to the atom's spin.", "The dipolar part is summed over the spin density of the run without spin–orbit coupling. It leaves out each atom's field on itself, taking an atom to be all the points that lie nearest to it.", "In its projected form, r²SCAN sees the spin density only along the direction that is being tested, so a tilt of the spins away from that direction has no exchange field.", "The finest k-mesh has 800 points. The directions' energies are summed on it by tetrahedra, which have no smearing but converge more slowly with the k-mesh. The density, the spin and orbital moments and the elements' shares have a Gaussian smearing of 0.1 eV. The PAW data and the cutoff, of 627 eV, are the defaults of the DFT code."]}, "run_times": {"this_property": ["r²SCAN single point (24 atoms, 100 k-points, spin-polarised): 3.0 min on 8 vCPUs (Intel Xeon).", "NumPy and SciPy, dipolar sum over the spin density: 28 s on 8 vCPUs (Intel Xeon).", "r²SCAN single point with force-theorem magnetic anisotropy, continued from the converged state, 2 runs (24 atoms, 100 k-points, spin-polarised): 2.4 min and 16 min (800-point k-mesh for the non-self-consistent bands) on 8 vCPUs (Intel Xeon).", "Together these used 2.9 vCPU-hours."]}}